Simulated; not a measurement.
{"formula": "Nb4C2SbP", "space_group": "P-6m2", "property": "electric field gradients and quadrupole couplings", "method": {"name": "r²SCAN", "program": "dft", "known_error": "In our tests on 74 crystals, 83 quadrupole couplings of various elements lay typically 10% from the measured ones, and within 25% four times in five, though small ones can be far off."}, "notes": ["The gradients are for atoms at rest. Vzz is the tensor's principal value of largest size. A coupling is the size of eQVzz/h, for the isotope's tabulated quadrupole moment Q (Stone, IAEA, INDC(NDS)-0833, 2021). A site's number counts its element's sites in the structure's order.", "Spin–orbit coupling is left out, which can move the gradients at and beside Sb. In our tests it moved some heavy elements' by next to nothing, and Bi's in Bi₂Se₃ by over half.", "At Nb1, Nb2, C and P, a coarser mesh of k-points may change the gradient by up to a quarter, or by 0.04 × 10²¹ V/m² where it is small."], "structure": {"cell": {"a": 3.327, "c": 12.336}, "sites": [["Nb", "2g", 0, 0, 0.3608], ["Nb", "2h", "1/3", "2/3", 0.1776], ["C", "2i", "2/3", "1/3", 0.2646], ["Sb", "1a", 0, 0, 0], ["P", "1d", "1/3", "2/3", 0.5]], "relaxed_in": "r²SCAN", "starting_structure": "a calculated one from the Open Quantum Materials Database"}, "values": {"sites": {"Nb1": {"Vzz_1e21_V_per_m2": -1.54, "asymmetry": 0.0, "isotope": "93Nb", "quadrupole_coupling_size_MHz": 11.9, "highest_NQR_line_MHz": 1.98}, "Nb2": {"Vzz_1e21_V_per_m2": 2.78, "asymmetry": 0.0, "isotope": "93Nb", "quadrupole_coupling_size_MHz": 21.5, "highest_NQR_line_MHz": 3.58}, "C": {"Vzz_1e21_V_per_m2": 0.36, "asymmetry": 0.0}, "Sb": {"Vzz_1e21_V_per_m2": -16.7, "asymmetry": 0.0, "Vzz_axis": "along c", "isotope": "121Sb", "quadrupole_coupling_size_MHz": 219, "highest_NQR_line_MHz": 65.7}, "P": {"Vzz_1e21_V_per_m2": -1.38, "asymmetry": 0.0}}}, "ground_state": {"method": "r²SCAN", "program": "dft", "energy_above_hull_meV_per_atom": 45, "magnetic_order": "none"}, "notes_on_the_results": {"notes": ["By Löwdin's projections, Sb's p orbital along the axis of Vzz holds 1.28 electrons, and the two across it 1.10 each on average. These counts move charge from anions to cations, so they compare only between sites with like neighbours, and to about 0.03 electron. In our tests an imbalance of under 0.2 electron followed the gradient poorly."]}, "run_times": {"this_property": ["r²SCAN single point with electric field gradients (8 atoms, 4,375 k-points): 18 s on 16 vCPUs (Intel Xeon).", "r²SCAN single point with electric field gradients (8 atoms, 2,166 k-points): 44 s on 4 vCPUs (Intel Xeon).", "r²SCAN single point (8 atoms, 900 k-points): 27 s on 4 vCPUs (Intel Xeon).", "Together these used 9.5 vCPU-minutes."]}}